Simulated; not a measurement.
{"formula": "Tl4Ni7(PO4)6", "space_group": "Cm", "property": "magnetic ground state among collinear orders", "method": {"name": "r²SCAN+U (U = 2.4 eV on Ni)", "program": "dft", "known_error": "On oxides and halides with a U in our tests, it told rightly whether a magnet has a net moment or is an antiferromagnet in 158 of 184, missed measured ordered moments by 0.3 μB on average, and gave an order to 10 of 11 that really have none. Its competing phases and elements may have used any of our builds. Put on one zero, their energies agreed within 0.13 meV per atom in nine of ten, but about one magnetic run in fifty ended in another state."}, "notes": ["The moments are spins alone, and a site's is that within a sphere whose radius is about 0.4 of its atom's shortest bond.", "A label such as Ni1 counts that element's sites, in the structure's order.", "The values with spin–orbit coupling rest on a further run, with no atom moved and the spins started along c. All the others leave it out.", "In our tests on oxides of divalent Mn or Ni, the gap in r²SCAN with a U was mostly too narrow, by up to 1.8 eV.", "With spin–orbit coupling a gap in r²SCAN+U is usually too narrow, so it needn't be nearer the real one than the gap without."], "caution": "Some of these results are doubtful; see the notes after them.", "structure": {"cell": {"a": 10.744, "b": 14.313, "c": 6.699, "beta": 103.48}, "sites": [["Tl", "2a", 0, 0, 0], ["Tl", "2a", 0.3855, 0, 0.0252], ["Tl", "4b", 0.1794, 0.3856, 0.9708], ["Ni", "2a", 0.3015, 0, 0.5042], ["Ni", "4b", 0.1275, 0.1897, 0.6783], ["Ni", "4b", 0.298, 0.3797, 0.4945], ["Ni", "4b", 0.4666, 0.1965, 0.3186], ["P", "2a", 0.6009, 0, 0.4962], ["P", "2a", 0.9956, 0, 0.4927], ["P", "4b", 0.209, 0.1924, 0.23], ["P", "4b", 0.3841, 0.2004, 0.7706], ["O", "2a", 0.1105, 0, 0.4008], ["O", "2a", 0.4946, 0, 0.6082], ["O", "2a", 0.7382, 0, 0.6413], ["O", "2a", 0.8646, 0, 0.3329], ["O", "4b", 0.1015, 0.4094, 0.3664], ["O", "4b", 0.1068, 0.2032, 0.357], ["O", "4b", 0.1494, 0.1831, 0.0022], ["O", "4b", 0.2875, 0.2841, 0.7182], ["O", "4b", 0.295, 0.1141, 0.7026], ["O", "4b", 0.3024, 0.2797, 0.2778], ["O", "4b", 0.3039, 0.1102, 0.3018], ["O", "4b", 0.4469, 0.1924, 0.9975], ["O", "4b", 0.4868, 0.21, 0.6428], ["O", "4b", 0.4905, 0.4109, 0.6248]], "relaxed_in": "r²SCAN+U (U = 2.4 eV on Ni)", "starting_structure": "a measured one from the Crystallography Open Database"}, "values": {"magnetic_order": "antiferromagnetic", "kind_of_order_is_decided_in_this_method": true, "net_moment_μB_per_formula_unit": 0.0, "site_moments_μB": {"Ni1": [1.73, -1.73], "Ni2": [1.72, -1.72], "Ni3": [1.71, -1.71], "Ni4": [1.73, -1.73], "O5": [0.05, -0.05, 0.0], "O6": [0.05, -0.05], "O8": [0.06, -0.06, 0.0], "O9": [0.05, -0.05, 0.0], "O10": [0.06, -0.06], "O13": [0.05, -0.05], "O14": [0.05, -0.05]}, "with_spin_orbit": {"sizes_of_spin_moments_μB": {"Ni": 1.72}}, "without_it_on_the_same_k_points": {"sizes_of_spin_moments_μB": {"Ni": 1.72}}, "list_of_orders": [{"order": "the ground state's order (spins opposed in none of the Ni2–Ni4 pairs at 3.08 Å, all of the Ni3–Ni3 pairs at 3.44 Å, none of the Ni3–Ni4 pairs at 3.54 Å, half of the Ni1–Ni2 pairs at 3.64 Å and half of the Ni3–Ni4 pairs at 3.65 Å)", "energy_meV_per_magnetic_atom": -3.2}, {"order": "spins opposed in none of the Ni2–Ni4 pairs at 3.08 Å, none of the Ni3–Ni3 pairs at 3.44 Å, none of the Ni3–Ni4 pairs at 3.54 Å, all of the Ni1–Ni2 pairs at 3.64 Å and none of the Ni3–Ni4 pairs at 3.65 Å", "energy_meV_per_magnetic_atom": -2.8}, {"order": "spins opposed in none of the Ni2–Ni4 pairs at 3.08 Å, none of the Ni3–Ni3 pairs at 3.44 Å, none of the Ni3–Ni4 pairs at 3.54 Å, none of the Ni1–Ni2 pairs at 3.64 Å and all of the Ni3–Ni4 pairs at 3.65 Å", "energy_meV_per_magnetic_atom": -2.4}, {"order": "spins opposed in all of the Ni2–Ni4 pairs at 3.08 Å, none of the Ni3–Ni3 pairs at 3.44 Å, none of the Ni3–Ni4 pairs at 3.54 Å, none of the Ni1–Ni2 pairs at 3.64 Å and none of the Ni3–Ni4 pairs at 3.65 Å", "energy_meV_per_magnetic_atom": -1.6}, {"order": "parallel spins", "energy_meV_per_magnetic_atom": 0}]}, "ground_state": {"method": "r²SCAN+U", "program": "dft", "energy_above_hull_meV_per_atom": 5}, "notes_on_the_results": {"notes": ["By their coarse meshes of k-points, the list's energies can be several meV off.", "Spins are parallel out to 3.08 Å, and opposed in all of the Ni3–Ni3 pairs at 3.44 Å and in none of the Ni3–Ni4 pairs at 3.54 Å.", "This is the lowest state found from 51 collinear starts. The list's distances and energies, per Ni, are from rougher runs with fewer k-points, on the structure relaxed from parallel spins. With the two compared states relaxed and with the full k-points, this state lies 3.3 meV per Ni below parallel spins. The list leaves out further states, from −2.2 up.", "The ground state's band edges weren't searched for again with spin–orbit coupling, so its gap with that may be too wide."]}}